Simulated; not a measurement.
{"material": "amorphous SiO₂/largely crystalline HfO₂ with an oxide layer of 75% W and 25% Yb", "family": "dipole layers between amorphous silica and largely crystalline hafnia", "design": {"dopant": "W", "codopant": "Yb", "share": 25}, "added_cations_1e14_per_cm2": {"W": 5.44, "Yb": 1.81}, "method": "Learned potentials made this structure. NEP89 quenched the two films, and PET-MAD relaxed them, and then, with every mass set to 25 u, melted the middle of the stack at 5000 K, held it at 3200 K for 4.5 ps, cooled it to 1400 K in 9 ps and then to 100 K, and relaxed it. r²SCAN in VASP at 420 eV (PAW, Γ point, dipole correction) then relaxed it for up to 12 steps, towards 0.12 eV/Å. Atoms tagged 0 stayed where the potentials put them, and those tagged 2 moved as one body. A threshold shift is the vacuum step of a blank, which is the same stack with a layer of HfO₂, less this stack's. The learned potential is poor for open 4f shells, so it melted Lu in place of Yb, and only the DFT relaxation tells the two apart. There Yb is trivalent, with its 4f electrons held in the core, so their levels are left out of the gap. Our DFT code has no PAW file of Eu, Gd or Yb with 4f in the core, so VASP calculated these cells. The undoped ones are our DFT code's.", "check_against_measurements": "This method missed its check: for six elements, differences between mean shifts were 0.32 V off, where 0.25 was allowed and predicting no change gives 0.44. That supports a large change's direction, and not its size. The other quantities are unchecked. No measured shift was compared for W. No measured shift was compared for Yb.", "limits": "There is no silicon channel, gate metal or fixed charge, and the layer was put at the interface by hand. The potentials have no explicit long-range electrostatics. PET-MAD's energies favour large dipoles more than r²SCAN's do, so it probably exaggerates differences between layers. The slab's free faces can set its gap. The melt's height is fixed by an assumed volume for each oxide, which the added thickness mostly repeats.", "note": "This is one small glass. Its step scatters from glass to glass by 0.6 to 1.2 V, depending on the layer, so only the mean of many is a prediction. A state's shares are of its weight inside VASP's PAW spheres, and another division would give other shares.", "zero_of_the_shifts": "The blank only adds HfO₂ to HfO₂, which should shift nothing, yet its vacuum step lies 0.26 ± 0.05 V from that of the stack with no layer, for an unknown cause. So the zero of these shifts is unsure by about that much, and those from the blank were mostly more negative than the measured ones. This layer's mean shift is negative from the blank and positive from the stack with no layer, so the calculation doesn't show which way it moves a threshold.", "threshold_shift_of_all_cells_V": {"mean": -0.183, "standard_error": 0.09, "cells": 126, "mean_from_the_stack_with_no_layer": 0.083}, "r2SCAN": {"vacuum_step_hafnia_less_silica_eV": -1.381, "slab_gap_eV": 3.112, "highest_filled_state_shares": {"O": 0.89, "Si": 0.0, "Hf": 0.05, "W": 0.0, "Yb": 0.06}, "lowest_empty_state_shares": {"O": 0.21, "Si": 0.0, "Hf": 0.04, "W": 0.72, "Yb": 0.03}, "threshold_shift_V": -0.112, "largest_force_left_eV_per_angstrom": 0.517, "dopants": {"W": {"effective_coordination_number": 4.14, "oxygen_bond_angstrom": 1.828, "share_of_its_oxygens_on_Si": 0.04, "share_of_its_oxygens_on_Hf": 0.56}, "Yb": {"effective_coordination_number": 5.54, "oxygen_bond_angstrom": 2.218, "share_of_its_oxygens_on_Si": 0.0, "share_of_its_oxygens_on_Hf": 0.58}}, "Si_O_Si_bridges": 47, "oxygens_on_one_Si": 2, "O_O_bonds": 0}, "HSE06_on_that_structure": {"slab_gap_eV": 4.133}, "structure_from_the_learned_potentials": {"cell_angstrom": [10.5, 10.5, 30.0], "elements": "O Si Si O O Si Si O O Si O O Si O O O O O Si O O O O O O O O O Si O O Si O O O Si Si O O O Si O O O Si O O Si O O Si Si Si O Si O O O O Si O O Si Si Si O Si Si O O O O Hf Hf O Hf Hf O O O Hf Hf O O O O O O O O O O Hf O O O Hf Hf Hf O O O O O O Hf O Hf O O O O O O O O O Hf Hf Hf O O O Hf O O O Hf O O Hf Hf Hf O O Hf O O Hf O O Hf O Hf O O O O O W O O O O W O O O W O W O O O Yb O W W O O O Yb O", "tags": "10001011111010010011000010101010111011110000100001011100011010100010011012111211221212221212222112122111222112121122222121111112121121222211112211111111111111111111111111111", "positions_angstrom": [[10.259, 0.228, 9.651], [2.773, 7.508, 5.957], [5.548, 6.995, 6.761], [3.584, 1.217, 7.702], [3.159, 0.163, 10.186], [3.217, 6.475, 8.467], [10.314, 5.177, 10.491], [2.791, 3.019, 12.059], [5.187, 9.766, 9.017], [3.87, 10.141, 11.587], [8.361, 2.476, 9.032], [2.497, 7.604, 7.556], [2.067, 1.709, 12.703], [8.548, 8.969, 5.799], [0.393, 4.509, 6.535], [9.857, 9.396, 11.799], [6.854, 7.806, 7.273], [10.115, 5.268, 8.898], [4.235, 0.63, 9.04], [3.882, 8.516, 11.833], [9.142, 8.653, 8.369], [6.147, 5.694, 5.999], [2.276, 0.732, 5.569], [8.913, 0.657, 7.336], [1.358, 4.722, 10.75], [10.33, 0.14, 5.192], [1.506, 7.701, 12.163], [8.212, 4.478, 7.243], [9.978, 0.488, 11.228], [4.796, 1.503, 5.419], [9.266, 4.068, 11.041], [2.027, 4.667, 6.489], [2.99, 6.886, 9.992], [8.713, 1.555, 11.427], [5.076, 1.908, 9.58], [0.05, 9.358, 8.789], [5.394, 3.486, 9.484], [5.569, 6.758, 13.551], [6.454, 9.293, 13.794], [10.048, 9.07, 17.173], [6.69, 4.342, 6.7], [7.545, 0.778, 5.075], [4.416, 7.71, 5.804], [2.776, 3.269, 6.079], [6.28, 9.73, 10.268], [5.593, 3.934, 7.842], [2.401, 5.958, 5.521], [9.656, 5.201, 7.351], [9.346, 6.672, 6.74], [5.458, 0.001, 11.458], [8.824, 0.057, 5.804], [2.891, 4.417, 11.264], [0.181, 8.046, 11.303], [0.764, 8.358, 9.81], [1.202, 10.078, 5.897], [2.55, 5.073, 7.977], [4.798, 6.534, 8.121], [9.902, 6.611, 11.184], [4.102, 4.266, 10.139], [6.364, 1.635, 5.832], [6.708, 3.597, 10.515], [6.475, 1.238, 7.415], [8.229, 2.915, 10.592], [3.366, 1.736, 6.186], [7.773, 1.135, 8.398], [0.888, 9.844, 7.487], [2.942, 7.209, 11.578], [8.456, 7.984, 7.065], [6.737, 3.186, 5.587], [3.291, 5.726, 12.189], [7.491, 0.06, 9.594], [1.851, 8.677, 5.303], [4.441, 9.133, 20.667], [4.626, 2.317, 24.499], [7.744, 7.065, 20.004], [8.374, 8.955, 20.572], [1.155, 4.165, 20.521], [2.874, 1.168, 24.923], [0.749, 1.232, 11.889], [10.483, 0.97, 16.436], [2.872, 10.234, 23.395], [6.378, 10.233, 23.394], [1.518, 7.15, 17.445], [4.625, 3.57, 22.917], [9.198, 4.596, 15.103], [6.377, 8.86, 24.864], [9.875, 8.859, 24.875], [8.136, 8.822, 22.912], [5.012, 3.864, 19.19], [2.873, 6.421, 24.924], [4.996, 1.787, 17.786], [4.625, 0.845, 23.108], [9.873, 4.979, 23.4], [8.125, 6.098, 23.104], [6.376, 1.168, 24.922], [4.848, 7.088, 20.498], [8.274, 3.536, 20.807], [4.625, 7.567, 24.496], [4.393, 3.03, 20.905], [1.117, 8.821, 22.912], [8.127, 3.572, 22.915], [4.304, 4.112, 16.219], [7.98, 9.819, 18.806], [6.435, 9.719, 21.003], [1.124, 0.848, 23.107], [2.872, 4.981, 23.402], [4.624, 6.095, 23.109], [1.084, 0.853, 20.89], [3.967, 0.478, 15.646], [6.376, 3.609, 24.87], [4.96, 1.259, 20.402], [8.127, 0.848, 23.104], [2.809, 8.293, 19.608], [9.81, 4.94, 21.243], [1.124, 3.57, 22.92], [2.871, 8.86, 24.864], [6.375, 6.42, 24.922], [8.127, 2.315, 24.497], [6.375, 4.982, 23.399], [6.503, 0.811, 19.104], [4.626, 8.82, 22.912], [2.439, 2.454, 20.606], [1.375, 9.455, 14.697], [3.162, 6.295, 19.447], [0.051, 4.252, 18.735], [7.943, 4.676, 19.179], [9.879, 10.232, 21.305], [8.126, 7.567, 24.495], [7.011, 6.116, 15.831], [9.871, 3.607, 24.874], [9.624, 6.065, 19.224], [1.867, 0.666, 15.703], [1.122, 7.568, 24.496], [6.366, 4.55, 21.259], [9.872, 6.416, 24.924], [9.875, 10.229, 23.397], [9.875, 1.164, 24.925], [1.122, 6.096, 23.108], [6.224, 5.778, 19.567], [5.011, 8.391, 16.159], [4.822, 6.224, 18.067], [1.114, 8.812, 18.634], [2.875, 3.61, 24.875], [1.124, 2.314, 24.502], [0.914, 0.324, 19.008], [7.534, 1.843, 20.374], [1.719, 1.964, 14.238], [8.283, 7.169, 13.752], [2.689, 4.401, 18.552], [3.813, 3.215, 17.643], [3.068, 4.914, 21.164], [9.221, 6.369, 17.269], [2.819, 10.241, 21.315], [4.872, 9.744, 18.678], [4.905, 9.994, 16.821], [10.3, 2.436, 20.499], [6.782, 8.36, 11.063], [1.176, 6.131, 19.898], [1.542, 7.927, 15.715], [6.602, 0.029, 16.836], [6.792, 7.868, 12.956], [2.328, 2.186, 17.22], [10.035, 8.071, 19.676], [2.322, 9.439, 16.968], [4.895, 6.253, 15.822], [8.507, 10.205, 15.23], [8.871, 10.432, 16.874], [8.789, 6.194, 15.499], [3.139, 0.469, 12.738], [0.042, 7.099, 15.106], [8.469, 1.579, 17.79], [10.474, 2.253, 18.165], [2.912, 7.04, 15.079]]}, "structure_after_r2SCAN": {"cell_angstrom": [10.5, 10.5, 30.0], "elements": "O Si Si O O Si Si O O Si O O Si O O O O O Si O O O O O O O O O Si O O Si O O O Si Si O O O Si O O O Si O O Si O O Si Si Si O Si O O O O Si O O Si Si Si O Si Si O O O O Hf Hf O Hf Hf O O O Hf Hf O O O O O O O O O O Hf O O O Hf Hf Hf O O O O O O Hf O Hf O O O O O O O O O Hf Hf Hf O O O Hf O O O Hf O O Hf Hf Hf O O Hf O O Hf O O Hf O Hf O O O O O W O O O O W O O O W O W O O O Yb O W W O O O Yb O", "tags": "10001011111010010011000010101010111011110000100001011100011010100010011012111211221212221212222112122111222112121122222121111112121121222211112211111111111111111111111111111", "positions_angstrom": [[10.25, 0.231, 9.642], [2.773, 7.508, 5.957], [5.548, 6.995, 6.761], [3.584, 1.217, 7.702], [3.134, 0.2, 10.198], [3.217, 6.475, 8.467], [10.303, 5.198, 10.492], [2.842, 3.023, 11.934], [5.16, 9.79, 9.008], [3.84, 10.187, 11.603], [8.358, 2.478, 9.032], [2.497, 7.604, 7.556], [2.073, 1.784, 12.648], [8.548, 8.969, 5.799], [0.393, 4.509, 6.535], [9.851, 9.419, 11.8], [6.854, 7.806, 7.273], [10.115, 5.268, 8.898], [4.215, 0.659, 9.054], [3.83, 8.565, 11.825], [9.142, 8.653, 8.369], [6.147, 5.694, 5.999], [2.276, 0.732, 5.569], [8.913, 0.657, 7.336], [1.35, 4.778, 10.771], [10.33, 0.14, 5.192], [1.48, 7.702, 12.168], [8.212, 4.478, 7.243], [9.982, 0.509, 11.22], [4.796, 1.503, 5.419], [9.261, 4.082, 11.035], [2.027, 4.667, 6.489], [2.984, 6.902, 9.989], [8.714, 1.567, 11.423], [5.053, 1.939, 9.588], [0.05, 9.358, 8.789], [5.39, 3.511, 9.482], [5.557, 7.091, 13.636], [6.676, 9.559, 13.66], [10.24, 9.691, 17.206], [6.69, 4.342, 6.7], [7.545, 0.778, 5.075], [4.416, 7.71, 5.804], [2.776, 3.269, 6.079], [6.254, 9.752, 10.251], [5.593, 3.934, 7.842], [2.401, 5.958, 5.521], [9.656, 5.201, 7.351], [9.346, 6.672, 6.74], [5.433, 0.017, 11.444], [8.824, 0.057, 5.804], [2.901, 4.463, 11.23], [0.161, 8.057, 11.304], [0.76, 8.363, 9.817], [1.202, 10.078, 5.897], [2.55, 5.073, 7.977], [4.798, 6.534, 8.121], [9.866, 6.633, 11.172], [4.12, 4.339, 10.11], [6.364, 1.635, 5.832], [6.707, 3.608, 10.509], [6.475, 1.238, 7.415], [8.224, 2.927, 10.59], [3.366, 1.736, 6.186], [7.773, 1.135, 8.398], [0.888, 9.844, 7.487], [2.926, 7.236, 11.577], [8.456, 7.984, 7.065], [6.737, 3.186, 5.587], [3.304, 5.758, 12.182], [7.478, 0.071, 9.594], [1.851, 8.677, 5.303], [4.428, 9.777, 20.696], [4.621, 3.057, 24.467], [7.736, 7.798, 20.071], [8.38, 9.673, 20.601], [1.146, 4.886, 20.484], [2.87, 1.909, 24.891], [0.765, 1.261, 11.845], [10.4, 1.594, 16.424], [2.868, 10.975, 23.363], [6.373, 10.973, 23.362], [1.628, 7.846, 17.607], [4.621, 4.31, 22.885], [9.263, 5.024, 15.591], [6.373, 9.6, 24.832], [9.871, 9.599, 24.843], [8.132, 9.562, 22.88], [4.898, 4.758, 19.156], [2.869, 7.161, 24.892], [4.836, 2.58, 17.868], [4.621, 1.586, 23.076], [9.868, 5.719, 23.368], [8.12, 6.838, 23.072], [6.372, 1.908, 24.89], [4.852, 7.775, 20.494], [8.241, 4.249, 20.784], [4.62, 8.308, 24.464], [4.396, 3.872, 20.887], [1.113, 9.562, 22.88], [8.123, 4.312, 22.883], [4.194, 4.858, 16.226], [8.012, 10.432, 18.751], [6.435, 10.466, 20.945], [1.12, 1.589, 23.074], [2.867, 5.721, 23.37], [4.619, 6.835, 23.077], [1.104, 1.626, 20.876], [3.896, 1.244, 15.661], [6.372, 4.35, 24.838], [5.163, 2.205, 20.436], [8.123, 1.589, 23.072], [2.778, 8.967, 19.746], [9.77, 5.644, 21.232], [1.12, 4.31, 22.888], [2.866, 9.601, 24.832], [6.37, 7.16, 24.89], [8.123, 3.056, 24.465], [6.37, 5.722, 23.367], [6.479, 1.5, 19.073], [4.622, 9.56, 22.88], [2.466, 3.196, 20.586], [1.302, 10.039, 14.846], [3.129, 7.001, 19.437], [-0.045, 4.999, 18.733], [7.904, 5.423, 19.193], [9.883, 10.988, 21.292], [8.122, 8.308, 24.463], [6.992, 6.62, 15.953], [9.866, 4.348, 24.841], [9.598, 6.802, 19.318], [1.815, 1.288, 15.793], [1.117, 8.309, 24.464], [6.335, 5.248, 21.224], [9.867, 7.156, 24.892], [9.871, 10.97, 23.365], [9.87, 1.905, 24.893], [1.118, 6.836, 23.076], [6.198, 6.519, 19.531], [4.979, 9.106, 16.097], [4.775, 7.032, 18.053], [1.14, 9.55, 18.754], [2.87, 4.35, 24.843], [1.12, 3.055, 24.47], [0.89, 1.048, 19.01], [7.716, 2.53, 20.178], [1.666, 2.253, 14.12], [8.354, 7.305, 13.769], [2.531, 5.12, 18.598], [3.671, 3.962, 17.652], [3.033, 5.676, 21.175], [9.144, 7.191, 17.397], [2.851, 11.017, 21.289], [4.759, 10.509, 18.791], [4.684, 10.653, 16.877], [10.34, 3.179, 20.466], [6.784, 8.38, 11.016], [1.132, 6.849, 19.951], [1.478, 8.514, 15.839], [6.365, 0.768, 16.972], [6.882, 8.039, 12.937], [2.166, 2.942, 17.172], [10.047, 8.814, 19.739], [2.47, 10.151, 17.073], [4.883, 6.944, 15.856], [8.293, 10.486, 15.472], [8.896, 10.983, 17.001], [8.788, 6.67, 15.679], [3.128, 0.531, 12.761], [0.037, 7.584, 15.232], [8.387, 2.201, 17.709], [10.354, 3.007, 18.116], [2.863, 7.657, 15.166]]}, "run_times": ["melt and quench of 2 cells with the learned potential PET-MAD, 64 runs (173 atoms): 2,274 to 6,916 s each on 4 vCPUs (AMD EPYC, Intel Xeon).", "r²SCAN relaxation in VASP, 128 runs (173 atoms): 1,358 to 14,206 s each on 16 vCPUs (AMD EPYC, Intel Xeon).", "HSE06 single point in VASP, 4 runs (173 atoms): 2,264 to 3,886 s each on 16 vCPUs (AMD EPYC, Intel Xeon)."]}